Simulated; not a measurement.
{"formula": "FePd3Pt2", "space_group": "P2_1/m", "property": "electric field gradients and quadrupole couplings", "method": {"name": "r²SCAN", "program": "our DFT code", "known_error": "These runs use our DFT code's usual PAW data, as the ground state did."}, "notes": ["The gradients are for atoms at rest. Vzz is the tensor's principal value of largest size. A coupling is the size of eQVzz/h, for the isotope's tabulated quadrupole moment Q (Stone, IAEA, INDC(NDS)-0833, 2021). A site's number counts its element's sites in the structure's order.", "Spin–orbit coupling is left out, which can move the gradients at and beside Pt. In our tests it moved some heavy elements' by next to nothing, and Bi's in Bi₂Se₃ by over half.", "The gradients are those of the magnetic state, whose order, uneven filling of the orbitals or slight distortion can give a site a gradient or an asymmetry that the structure's symmetry forbids. Where it makes a site's atoms differ, the largest is given. An NQR line leaves out the hyperfine field of that order, which would split it.", "The remaining notes are on the crystal's structure and ground state.", "r²SCAN puts the magnetic metals Cr, Fe and Co too low in energy beside many of their compounds, so one that has been made can seem unstable, most of all where that element is among its competing phases.", "r²SCAN can give a metal moments that are too large, or that the real one lacks, and can choose the wrong order."], "caution": "Some of these results are doubtful; see the notes after them.", "values": {"sites": {"Fe": {"Vzz_1e21_V_per_m2": 2.16, "asymmetry": 0.22}, "Pd1": {"Vzz_1e21_V_per_m2": 1.63, "asymmetry": 0.5, "isotope": "105Pd", "quadrupole_coupling_size_MHz": 26.1, "highest_NQR_line_MHz": 7.49}, "Pd2": {"Vzz_1e21_V_per_m2": 1.9, "asymmetry": 0.13, "isotope": "105Pd", "quadrupole_coupling_size_MHz": 30.3, "highest_NQR_line_MHz": 9.07}, "Pd3": {"Vzz_1e21_V_per_m2": 2.88, "asymmetry": 0.78, "isotope": "105Pd", "quadrupole_coupling_size_MHz": 46.0, "highest_NQR_line_MHz": 12.6}, "Pt1": {"Vzz_1e21_V_per_m2": 2.27, "asymmetry": 0.0, "Vzz_axis": "at 43° to its shortest bond (to Fe)"}, "Pt2": {"Vzz_1e21_V_per_m2": 4.3, "asymmetry": 0.53, "Vzz_axis": "at 31° to its shortest bond (to Fe)"}}}, "structure": {"cell": {"a": 7.701, "b": 2.754, "c": 8.319, "beta": 89.96}, "sites": [["Fe", "2e", 0.1271, 0.25, 0.2485], ["Pd", "2e", 0.1184, 0.25, 0.916], ["Pd", "2e", 0.6262, 0.25, 0.2509], ["Pd", "2e", 0.6347, 0.25, 0.5845], ["Pt", "2e", 0.1153, 0.25, 0.589], ["Pt", "2e", 0.6325, 0.25, 0.9109]], "relaxed_in": "r²SCAN", "starting_structure": "a calculated one from the Alexandria database"}, "ground_state": {"method": "r²SCAN", "program": "our DFT code", "energy_above_hull_meV_per_atom": 28, "magnetic_order": "ferromagnetic"}, "notes_on_the_results": {"notes": ["At Pt1, a coarser mesh of k-points changes the gradient by 9%.", "At Pt2, a coarser mesh of k-points changes the gradient by 16%.", "By Löwdin's projections in our DFT code, Pt1's d orbitals hold 9.01 electrons, and dxy + dx²−y² − (dxz + dyz)/2 − dz² is −0.01, with z along the axis of Vzz; Pt2's d orbitals hold 9.04 electrons, and dxy + dx²−y² − (dxz + dyz)/2 − dz² is −0.02, with z along the axis of Vzz. These counts move charge from anions to cations, so they compare only between sites with like neighbours, and to about 0.03 electron. A positive imbalance makes Vzz more positive, but uneven p orbitals, which aren't counted, often outweigh it.", "The gradient at Pd1, Pd2, Pd3, Pt1 and Pt2 is what is left of large parts that cancel. In our repeats of gradients over 0.3 × 10²¹ V/m² that passed our other checks, our DFT code's and VASP's sizes differed by over a quarter at 3 of 36 sites of Pd.", "At Fe, Pd1, Pd2 and Pd3, a coarser mesh of k-points may change the gradient by up to a quarter, or by 0.04 × 10²¹ V/m² where it is small.", "We haven't compared a gradient at Pt1 and Pt2 with measurement, so the known error doesn't cover it.", "The remaining notes are on the crystal's structure and ground state.", "The crystal lies 28 meV per atom above another structure of this formula, one built by analogy with a form of Pd₃Pt₂Sb, in space group Cmmm."]}, "run_times": {"this_property": ["Our DFT code, r²SCAN single point with electric field gradients (12 atoms, 1,020 k-points, spin-polarised): 2.7 min on 16 vCPUs (Intel Xeon).", "Our DFT code, r²SCAN single point with electric field gradients on a coarser k-mesh as a check (12 atoms, 480 k-points, spin-polarised): 2.5 min on 16 vCPUs (Intel Xeon).", "Our DFT code, r²SCAN single point (12 atoms, 480 k-points, spin-polarised): 2.5 min on 16 vCPUs (Intel Xeon).", "Together these used 2.1 vCPU-hours."]}}